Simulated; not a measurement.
{"formula": "V5Ru6Si", "space_group": "P2/m", "property": "Mössbauer parameters", "of": {"nucleus": "99Ru"}, "method": {"name": "r²SCAN", "program": "dft", "known_error": "In our tests its isomer shifts missed 11 measured ones by 0.06 mm/s on average, of a range of 1.9."}, "notes": ["The parameters are for atoms at rest. Velocities are for the γ ray of 89.4 keV. The coupling is eQVzz, for the excited level's tabulated quadrupole moment Q of +231 mb (Stone, IAEA, INDC(NDS)-0833, 2021). A site's number counts its element's sites in the structure's order.", "The hyperfine field rests on the calculated magnetic order, leaves out its orbital and dipolar parts, which can be as large, and isn't given as a value. In our tests on two oxides, with parallel spins, it was 0.9 and 2.9 times the measured one.", "The isomer shift is against Ru metal, from the density at the nucleus by a straight line that is fitted to the measured shifts of 11 sites. Four of those are complex ions, which we calculated in salts of our own choice. We haven't compared this nucleus's calculated couplings with measured ones.", "The gradients are those of the magnetic state, whose order, uneven filling of the orbitals or slight distortion can give a site a gradient or an asymmetry that the structure's symmetry forbids.", "Where the asymmetry is near 1, the signs and Vzz's axis say little.", "The remaining notes are on the crystal's structure and ground state.", "r²SCAN can give a metal moments that are too large, or that the real one lacks, and can choose the wrong order."], "caution": "The crystal's structure or ground state is in some doubt; see the notes after the results.", "values": {"sites": {"Ru1": {"isomer_shift_mm_per_s": -0.15, "quadrupole_coupling_mm_per_s": 0.16, "Vzz_1e21_V_per_m2": 2.11, "asymmetry": 0.85, "Vzz_axis": "at 42° to its shortest bond (to Si)", "contact_hyperfine_field_T": null}, "Ru2": {"isomer_shift_mm_per_s": 0.02, "quadrupole_coupling_mm_per_s": 0.13, "Vzz_1e21_V_per_m2": 1.64, "asymmetry": 0.83, "Vzz_axis": "at 73° to its shortest bond (to Si)", "contact_hyperfine_field_T": null}}, "mean_isomer_shift_mm_per_s": -0.04}, "structure": {"cell": {"a": 4.248, "b": 5.827, "c": 6.643, "beta": 105.24}, "sites": [["V", "1a", 0, 0, 0], ["V", "2m", 0.3578, 0, 0.6521], ["V", "2n", 0.3595, 0.5, 0.6553], ["Ru", "2j", 0.5, 0.2515, 0], ["Ru", "4o", 0.1285, 0.2515, 0.3168], ["Si", "1b", 0, 0.5, 0]], "relaxed_in": "r²SCAN", "starting_structure": "a calculated one from the Alexandria database"}, "ground_state": {"method": "r²SCAN", "program": "dft", "energy_above_hull_meV_per_atom": 1, "magnetic_order": "antiferromagnetic"}, "notes_on_the_results": {"notes": ["At Ru1 the calculation gives a contact hyperfine field of zero.", "At Ru2 the calculation gives a contact hyperfine field of size 2.4 T.", "By Löwdin's projections, Ru1's d orbitals hold 7.41 electrons, and dxy + dx²−y² − (dxz + dyz)/2 − dz² is +0.04, with z along the axis of Vzz; Ru2's d orbitals hold 7.39 electrons, and dxy + dx²−y² − (dxz + dyz)/2 − dz² is −0.01, with z along the axis of Vzz. These counts move charge from anions to cations, so they compare only between sites with like neighbours, and to about 0.03 electron. A positive imbalance makes Vzz more positive, but uneven p orbitals, which aren't counted, often outweigh it.", "The remaining notes are on the crystal's structure and ground state.", "The crystal's relaxation began in space group Cmmm with 12 atoms in the primitive cell, and didn't keep that symmetry.", "Against the structure on which the magnetic orders were first compared, the lowest one's relaxation strains the crystal by up to 4.0% and shifts atoms by up to 0.14 Å."]}, "run_times": {"this_property": ["r²SCAN single point with electric field gradients, 2 runs (24 atoms, spin-polarised): 91 s (294 k-points) and 2.8 min (616 k-points) on 16 vCPUs (AMD EPYC).", "r²SCAN single point (24 atoms, 288 k-points, spin-polarised): 78 s on 16 vCPUs (AMD EPYC).", "Together these used 90 vCPU-minutes."]}}